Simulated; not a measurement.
{"formula": "Zr2Ni2GaBi", "space_group": "I-42d", "property": "Pockels effect", "method": {"name": "r²SCAN perturbation theory for χ⁽²⁾, the Raman tensors, the Born charges and the vibrations at Γ, in a clamped cell at 0 K and at low optical frequency", "program": "The DFT code, with our own scripts for combining those by Veithen, Gonze and Ghosez's formula", "known_error": "The error of these figures isn't known, since our tests against measurement counted no such run."}, "notes": ["If spin–orbit coupling, which this response leaves out, makes the real gap narrower than r²SCAN's is without it, the electrons' response is probably larger, and if it closes or inverts the gap these values don't hold.", "The remaining notes are on the crystal's structure and ground state.", "In an intermetallic compound, boride, carbide or silicide of a transition metal, the gap in r²SCAN can be too wide as well as too narrow."], "caution": "Some of these results are doubtful; see the notes after them.", "values": {"largest_r_pm_per_V": null, "largest_n3r_pm_per_V": null, "largest_n3r_over_the_permittivity_along_the_field_pm_per_V": null}, "structure": {"cell": {"a": 6.074, "c": 12.105}, "sites": [["Zr", "8c", 0, 0, 0.2413], ["Ni", "8d", 0.2399, 0.25, 0.125], ["Ga", "4a", 0, 0, 0], ["Bi", "4b", 0, 0, 0.5]], "relaxed_in": "r²SCAN", "starting_structure": "a calculated one from the Open Quantum Materials Database"}, "ground_state": {"method": "r²SCAN", "program": "dft", "energy_above_hull_meV_per_atom": 0, "magnetic_order": "none"}, "notes_on_the_results": {"notes": ["This run failed a check, so its figures are only in these notes, as calculated, and aren't given as values. In r²SCAN the least direct gap is only 0.63 eV, under our limit of 0.7 eV, below which a response of third order depends strongly on the gap, and may not be converged.", "The electrons' response keeps r²SCAN's own gap, which is about 0.6 eV on its k-mesh, though a mesh can miss the band edges. The cell is clamped, as above its acoustic resonances, so the part that a piezoelectric strain adds is left out.", "r in pm/V, with its electrons' and its ions' parts in brackets, and x, y and z along a, b and c: r₄₁ = −2.44 (−2.79, +0.35), r₆₃ = −2.29 (−2.80, +0.51), and symmetry gives the rest.", "The largest coefficient for any polarisation of the light and direction of the field is 2.76 pm/V, for light polarised at θ = 53° from z and φ = 45° from x, and a field at θ = 58° from z and φ = 45° from x. The clamped permittivity along that field is 26.1.", "Of that coefficient, taken as positive, the electrons give +3.22 pm/V and the ions −0.46. The ions' largest parts come from the vibrations at 242 cm⁻¹ (−0.12 pm/V, with its kinetic energy 47% on Ni and 44% on Zr), 236 cm⁻¹ (−0.11 pm/V, with 56% on Zr and 32% on Ni) and 200 cm⁻¹ (−0.10 pm/V, with 74% on Ni and 22% on Zr).", "The electrons' refractive index n at low frequency is 4.522 for light polarised across c and 4.530 along it. A field E changes the refractive index n by −n³rE/2.", "The product n³r reaches 256 pm/V, for about the same light and field as r.", "The ratio of n³r to the clamped permittivity along the field reaches 9.82 pm/V, for about the same light and field as r."]}, "run_times": {"this_property": ["r²SCAN DFPT Raman tensors and χ⁽²⁾ with their ground state (12 atoms, 4×4×4 k-mesh, 7×7×7 k-mesh for the density and further k-points of its own for the field's response): 8.5 min on 16 vCPUs (Intel Xeon).", "r²SCAN DFPT Γ-point phonons, permittivity and Born charges with their ground state (12 atoms, 200 k-points, further k-points of its own for the field's response): 1.7 min on 16 vCPUs (AMD EPYC).", "Together these used 2.7 vCPU-hours."]}}